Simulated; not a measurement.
{"formula": "La3Pt2Zn9", "space_group": "Immm", "property": "plasma frequency and Fermi velocity", "method": {"name": "r²SCAN", "program": "The DFT code and BoltzTraP2 26.3.1", "known_error": "In our tests on 28 metals, its plasma frequencies missed the measured ones by 13% in the median and were mostly too high, most of all in the magnets Fe and FeSn, at 1.7 and 2.6 times the measured."}, "notes": ["BoltzTraP2 interpolated the bands from 903 irreducible k-points. The sums over the Fermi surface are at 300 K, without spin–orbit coupling. The plasma frequency is Drude's, unscreened. All electrons are taken to have one mean free path λ, which isn't calculated. Correlations that make electrons heavier are left out."], "structure": {"cell": {"a": 4.365, "b": 9.165, "c": 13.303}, "sites": [["La", "2a", 0, 0, 0], ["La", "4i", 0, 0, 0.3103], ["Pt", "4h", 0, 0.2213, 0.5], ["Zn", "2d", 0.5, 0, 0.5], ["Zn", "8l", 0, 0.2832, 0.1242], ["Zn", "8l", 0, 0.3556, 0.3277]], "relaxed_in": "r²SCAN", "starting_structure": "a calculated one from the Alexandria database"}, "values": {"plasma_frequency_eV": 3.64, "rms_fermi_velocity_1e5_m_per_s": 4.88, "resistivity_times_mean_free_path_1e-16_ohm_m2": 19.5, "lowest_plasma_frequency_eV": 2.82, "highest_plasma_frequency_eV": 4.45, "resistivity_times_mean_free_path_along_best_axis_1e-16_ohm_m2": 13.6, "resistivity_times_mean_free_path_along_worst_axis_1e-16_ohm_m2": 32.9}, "ground_state": {"method": "r²SCAN", "program": "dft", "energy_above_hull_meV_per_atom": 53, "magnetic_order": "none"}, "notes_on_the_results": {"notes": ["The plasma frequency is 4.45 eV along a, 3.47 along c and 2.82 along b, with a root mean square of 3.64. On their own k-mesh, these sums have 0.41 states per eV and atom at the Fermi level.", "The resistivity times λ is 13.6 × 10⁻¹⁶ Ω m² along a, 19.8 along c and 32.9 along b, with a harmonic mean of 19.5."]}, "run_times": {"this_property": ["r²SCAN single point with band energies, 7 runs (14 atoms, 189 k-points): from 9 s (bands at 54 k-points) to 50 s (bands at 903 k-points) on 16 vCPUs (AMD EPYC), summing to 3.6 min.", "BoltzTraP2, band interpolation and Boltzmann transport, 4 runs (14 atoms): from 4 s (7 bands, 54 irreducible k-points) to 10 s (8 bands, 903 irreducible k-points) on 4 vCPUs (AMD EPYC), summing to 24 s.", "Together these used 59 vCPU-minutes."]}}